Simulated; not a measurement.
{"property": "formation energy and charge levels of a defect in a 2D semiconductor or insulator", "host": "monolayer WSe₂ (2H) under 2% biaxial compression", "formula": "WSe2", "defect": "an adatom of Cl", "symbol": "Cl_ad", "series": ["Adatoms on monolayer WSe₂ under 2% biaxial compression, with what is put in changing", "Cl_ad in monolayer WSe₂, with the biaxial strain changing"], "method": "Plane-wave PAW DFT in our DFT code, on a free-standing monolayer that repeats only in its plane, with no symmetry and no vibrations. r²SCAN+rVV10 made 88 rough relaxations in a cell of 48 sites at one k-point, from different sites, remade bonds, random moves and net spins, and from the lowest neutral shapes among 120 relaxations in the learned potential PET-MAD and in another. r²SCAN+rVV10 relaxed the lowest few at each charge in the main cell of 108 sites at Γ, and HSE06, which has no dispersion here, relaxed the lowest few of those, and each charge's shape at the next. r²SCAN+rVV10 also tried HSE06's lowest. rev-vdW-DF2 relaxed only r²SCAN+rVV10's lowest, or failing that HSE06's. Each of these three functionals has its own lattice, which is strained and held. Forces were brought under 0.025 eV/Å. The charges from −2 to +2 were tried. The screened hybrid is a single point on HSE06's structure. It is r²SCAN with a share of exact exchange that follows the sheet's calculated screening, from 7% at short range to 100% at long range. Spin–orbit coupling is only in the values that name it, which are single points with any moment along the normal. Each listed charge's lowest state in the main cell was tested by our DFT code's search for lower electronic states. A charged cell is corrected to a lone defect by our own form of the dielectric-slab correction (after Komsa and others, Phys. Rev. X 4, 031044), with r²SCAN+rVV10's static polarisabilities and the far atoms' potentials.", "lab_check_and_known_error": "This kind missed its lab check for levels, sites and ionisation energies, and passed it for the type of doping. The levels were measured by tunnelling in Mo and W dichalcogenides on substrates, while these sheets are free, and are themselves uncertain by 0.1 to 0.35 eV. With spin–orbit shifts added, HSE06's one-electron levels missed 21 measured depths by 0.30 eV on average (14% of the gap, against a mark of 10%), mostly by being shallower, and ordered 87% of clearly different pairs rightly. Its charge transition levels missed 12 by 0.29 eV (15%), the screened hybrid's by 0.27 (14%), and both ordered only 55% rightly. HSE06 had the measured type of doping in 24 of 26 cases, and the site, shape or spin in 10 of 14, some of them measured on thicker crystals, and two hosts' ionisation energies missed by 3% on average. Before doubtful measurements were set aside those were 25 of 29, 10 of 15 and, for three hosts, 6%. No formation energy was checked against a measurement. In r²SCAN+rVV10, and mostly in Mo and W dichalcogenides, a cell about twice as large moved formation energies and levels by 0.02 eV on average (under 1% of the mean energy or gap), though a shallow carrier's can move by 0.2. In that functional VASP repeated 49 formation energies to 0.02 eV on average (0.7% of their mean size), and 99 levels to under 0.01 eV (0.3% of the gap). In 59 cases from across this kind, a search with three times the starts found an HSE06 state that was over 0.1 eV lower (4% of a typical gap) at 10 of 195 charges, by up to 0.85 eV, though at none in a Mo or W dichalcogenide.", "definitions": "A defect counts as named while its guests stay near their sites and no other atom leaves its own by most of a bond. Other defects of the same atoms, such as swaps, weren't searched in full. Charge transition levels are thermodynamic, between the lowest shapes and spins found at each charge, and include the weakly screened energy of charging a sheet in vacuum. Of the band gaps, only the screened hybrid's and G₀W₀'s have that energy too, so a level just beyond another method's edge (a negative depth) can be inside a free sheet's gap. The screened hybrid's depths can be a few tenths of an eV too large, as its gap is mostly wider than G₀W₀'s and lacks spin–orbit coupling. A substrate or a dielectric would narrow the gap, and make donors and acceptors shallower. A carrier spreads over the cell if its mean weight on the outer half of the atoms is over 60% of that on all. A charge that is only such a carrier isn't counted, and a method that doesn't hold a charge has no value for its levels. A defect that is positive at mid-gap acts as a donor, and one that is negative as an acceptor, while a neutral one may still be a deep trap. There two charges are given where a level lies within 0.1 eV, and a neutral defect's spread carrier counts as given up. The screening length is 2π times the in-plane polarisability. One-electron levels are Kohn–Sham eigenvalues above that method's valence band, aligned by the far atoms with no charge correction. They're among the ten bands on either side of the last filled one, less those that spread over the cell. Without spin or spin–orbit coupling each holds two electrons. HSE06's solid reservoirs have r²SCAN+rVV10's cells, which are scaled to its own minimum unless they hold layers, chains or molecules. In a limit that is rich in one of the host's elements, the monolayer sets the other's, and no further compound is considered. A method in which the monolayer is unstable against its elements has no such limits. Heights count from the bent sheet, and nearest atoms are in Å from the defect's middle, with z along the normal. Moments are Hirshfeld's. A small v is a vacancy.", "notes": ["Cl_ad(0) ended with another shape in rev-vdW-DF2 than it started with.", "At the charge +2, r²SCAN+rVV10 didn't hold a further hole at the defect.", "At the charge -2, r²SCAN+rVV10 didn't hold a further electron at the defect.", "In the screened hybrid the charge +1 is stable over less than 0.15 eV, which is within the method's error."], "host_values": {"lattice_constants_Å": {"HSE06": [3.221], "r²SCAN+rVV10": [3.233], "rev-vdW-DF2": [3.238]}, "bonds_in_HSE06_Å": {"W–Se": [2.51]}, "band_gap_eV": {"HSE06": 2.15, "screened hybrid": 2.67, "r²SCAN+rVV10": 1.77, "rev-vdW-DF2": 1.55, "r²SCAN+rVV10 with spin–orbit coupling": 1.42}, "valence_band_from_the_vacuum_eV": {"HSE06": -5.4, "screened hybrid": -5.7, "r²SCAN+rVV10": -5.26, "rev-vdW-DF2": -5.24, "r²SCAN+rVV10 with spin–orbit coupling": -5.03}, "static_screening_length_in_r²SCAN+rVV10_Å": 43.5, "formation_energy_eV_per_formula_unit": {"HSE06": -1.9, "r²SCAN+rVV10": -1.58, "rev-vdW-DF2": -1.44}}, "formation_energy_when_neutral_eV": {"from Cl₂ gas": {"HSE06": 0.64, "r²SCAN+rVV10": 0.33, "rev-vdW-DF2": 0.22}}, "energy_released_as_the_free_neutral_atom_joins_the_sheet_eV": {"HSE06": 0.67, "r²SCAN+rVV10": 0.98, "rev-vdW-DF2": 1.19}, "charge_with_the_Fermi_level_at_mid_gap": {"HSE06": "-1", "screened hybrid": "-1", "r²SCAN+rVV10": "-1", "rev-vdW-DF2": "-1"}, "charges_stable_within_the_gap": {"HSE06": [0, -1], "screened hybrid": [1, 0, -1]}, "charge_transition_levels": [{"transition": "(+1/0)", "from_the_vacuum_eV": {"HSE06": -5.63, "screened hybrid": -5.69, "r²SCAN+rVV10": -5.65, "rev-vdW-DF2": -5.76, "r²SCAN+rVV10 with spin–orbit coupling": -5.64}, "above_the_valence_band_eV": {"HSE06": -0.23, "screened hybrid": 0.01, "r²SCAN+rVV10": -0.38, "rev-vdW-DF2": -0.52, "r²SCAN+rVV10 with spin–orbit coupling": -0.61}, "below_the_conduction_band_eV": {"HSE06": 2.38, "screened hybrid": 2.66, "r²SCAN+rVV10": 2.15, "rev-vdW-DF2": 2.07, "r²SCAN+rVV10 with spin–orbit coupling": 2.03}}, {"transition": "(0/-1)", "from_the_vacuum_eV": {"HSE06": -4.67, "screened hybrid": -4.7, "r²SCAN+rVV10": -4.71, "rev-vdW-DF2": -4.74, "r²SCAN+rVV10 with spin–orbit coupling": -4.7}, "above_the_valence_band_eV": {"HSE06": 0.74, "screened hybrid": 1.0, "r²SCAN+rVV10": 0.56, "rev-vdW-DF2": 0.5, "r²SCAN+rVV10 with spin–orbit coupling": 0.33}, "below_the_conduction_band_eV": {"HSE06": 1.41, "screened hybrid": 1.67, "r²SCAN+rVV10": 1.21, "rev-vdW-DF2": 1.05, "r²SCAN+rVV10 with spin–orbit coupling": 1.09}}], "agreement_of_the_methods": "HSE06, r²SCAN+rVV10 and rev-vdW-DF2 agree on the sign of the formation energy from the elements, and span 0.42 eV, or 66% of the largest. HSE06, screened hybrid, r²SCAN+rVV10 and rev-vdW-DF2 agree on its charge at mid-gap. From the vacuum, the 4 functionals' (+1/0) levels span 0.13 eV, or 6% of HSE06's gap. From the vacuum, the 4 functionals' (0/-1) levels span 0.07 eV, or 3% of HSE06's gap.", "states": [{"charge": 1, "method": "HSE06", "net_spin_μB": 0, "structure": "One Cl lies 1.99 Å beyond the sheet's outer plane of atoms, in line with a site of Se along the normal, with 1 Se at 2.17 Å.", "Bader_charges_e": ["Cl -0.27"], "one_electron_levels_in_the_gap_eV": {"HSE06": ["0.91: empty, 43% on Se, 29% on W, 28% on Cl"], "r²SCAN+rVV10 with spin–orbit coupling": ["0.19 (×2): empty"]}, "charge_correction_eV": 0.78, "nearest_atoms": ["Cl 0.00 0.00 3.69", "Se 0.00 0.00 1.52", "Se -1.63 -2.82 1.71", "Se -3.26 0.00 1.71", "Se 1.64 -2.82 1.71", "Se 1.62 2.83 1.71", "Se 3.26 -0.01 1.71", "Se -1.62 2.83 1.71"], "next_states_found": [{"higher_by_eV": {"HSE06": 0.23}, "net_spin_μB": 0, "structure": "One Cl lies 2.31 Å beyond the sheet's outer plane of atoms, in a hollow, with 3 Se at 2.97 Å."}]}, {"charge": 0, "method": "HSE06", "net_spin_μB": 1, "structure": "One Cl lies 2.52 Å beyond the sheet's outer plane of atoms, in line with a site of Se along the normal, with 1 Se at 2.58 Å.", "largest_moments_μB": ["Cl 0.51", "Se 0.20", "W 0.06"], "Bader_charges_e": ["Cl -0.38"], "one_electron_levels_in_the_gap_eV": {"HSE06": ["0.79: down, empty, 45% on Cl, 32% on Se, 24% on W"], "r²SCAN+rVV10 with spin–orbit coupling": ["0.15: empty"]}, "nearest_atoms": ["Cl 0.00 0.00 4.21", "Se 0.23 0.11 1.64", "Se -3.00 0.11 1.69", "Se -1.39 -2.68 1.69", "Se -1.38 2.91 1.69", "Se 1.85 -2.68 1.69"], "next_states_found": [{"higher_by_eV": {"HSE06": 0.14}, "net_spin_μB": 1, "structure": "One Cl lies 2.48 Å beyond the sheet's outer plane of atoms, in a hollow, with 3 Se at 3.09 (×2) and 3.11 Å. No covalent bond's length joins the Cl to the sheet."}]}, {"charge": -1, "method": "HSE06", "net_spin_μB": 0, "structure": "One Cl lies 2.54 Å beyond the sheet's outer plane of atoms, in a hollow, with 3 Se at 3.14 Å. No covalent bond's length joins the Cl to the sheet.", "Bader_charges_e": ["Cl -0.76"], "one_electron_levels_in_the_gap_eV": {"HSE06": ["0.22: filled, 44% on Cl, 33% on W, 23% on Se"], "r²SCAN+rVV10 with spin–orbit coupling": ["0.12 (×2): filled"]}, "charge_correction_eV": 1.04, "nearest_atoms": ["Cl 0.00 0.00 4.24", "Se 0.00 -1.86 1.71", "Se 1.61 0.93 1.71", "Se -1.61 0.93 1.71", "Se 3.22 -1.85 1.69", "Se -3.22 -1.85 1.69", "Se 0.00 3.72 1.70"], "next_states_found": [{"higher_by_eV": {"HSE06": 0.11}, "net_spin_μB": 0, "structure": "One Cl lies 2.66 Å beyond the sheet's outer plane of atoms, in line with a site of W along the normal, with 3 Se at 3.23 Å. No covalent bond's length joins the Cl to the sheet."}]}], "lowest_neutral_shapes_of_the_search": [{"method": "r²SCAN+rVV10, roughly, in the small cell", "above_the_lowest_eV": 0.0, "net_spin_μB": 1, "structure": "One Cl lies 2.46 Å beyond the sheet's outer plane of atoms, leaning from its nearest atom, with 1 Se at 2.58 Å."}, {"method": "r²SCAN+rVV10, roughly, in the small cell", "above_the_lowest_eV": 0.08, "net_spin_μB": 1, "structure": "One Cl lies 2.44 Å beyond the sheet's outer plane of atoms, in a hollow, with 3 Se at 3.04, 3.06 and 3.11 Å. No covalent bond's length joins the Cl to the sheet."}], "run_times": ["r²SCAN+rVV10 single point in our DFT code (48 atoms): 22 s on 4 vCPUs (AMD EPYC).", "r²SCAN+rVV10 rough relaxations of the search, up to eight in turn, in our DFT code, 17 runs (49 atoms): 113 to 6,183 s each on 4 vCPUs (AMD EPYC 9755).", "relaxations with a learned potential, and not DFT (49 atoms): 4 s on one shared H100.", "relaxations with the learned potential PET-MAD, and not DFT (49 atoms): 93 s on 16 vCPUs (AMD EPYC).", "r²SCAN+rVV10 single point in our DFT code, 5 runs (108 to 109 atoms): 73 to 161 s each on 16 vCPUs (AMD EPYC 9755, Intel Xeon, Intel Xeon 6975P-C).", "r²SCAN+rVV10 relaxation in our DFT code, 10 runs (109 atoms): 97 to 2,918 s each on 16 vCPUs (AMD EPYC 9755, Intel Xeon 6975P-C, Intel Xeon Platinum 8124M, Intel Xeon Platinum 8488C).", "HSE06 single point in our DFT code (108 atoms): 206 s on 16 vCPUs (Intel Xeon).", "HSE06 relaxation in our DFT code, 11 runs (109 atoms): 13 to 23 s each on one H100.", "HSE06 search for a lower electronic state in our DFT code, 3 runs (109 atoms): 40 to 51 s each on one H100.", "r²SCAN+rVV10 search for a lower electronic state in our DFT code, 4 runs (109 atoms): 328 to 901 s each on 16 vCPUs (AMD EPYC 9755, Intel Xeon 6975P-C, Intel Xeon Platinum 8124M).", "screened hybrid single point in our DFT code (108 atoms): 26 s on one H100.", "screened hybrid single point with a search for a lower electronic state in our DFT code, 3 runs (109 atoms): 42 to 88 s each on one H100.", "rev-vdW-DF2 single point in our DFT code (108 atoms): 39 s on 16 vCPUs (Intel Xeon).", "rev-vdW-DF2 relaxation with a search for a lower electronic state in our DFT code, 3 runs (109 atoms): 76 to 570 s each on 16 vCPUs (Intel Xeon 6975P-C).", "r²SCAN+rVV10 spin–orbit single point in our DFT code (108 atoms): 21 s on one H100.", "r²SCAN+rVV10 spin–orbit single point with a search for a lower electronic state in our DFT code, 3 runs (109 atoms): 19 to 33 s each on one H100."]}